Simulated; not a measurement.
{"formula": "CuZnGaSe3", "space_group": "Cm", "property": "point defect", "of": {"defect": "Al on Zn's site"}, "method": {"name": "r²SCAN supercell at one k-point, searched from several starting structures in PBEsol, corrected for its size, and set against HSE06's band edges", "program": "VASP 6.6.1, with our DFT code for the band edges and the permittivity, and pydefect 0.10.1 for the correction", "known_error": "Twenty donors' levels were 0.15 eV from measured ones on average, but the seven deeper than 0.1 eV were 0.4 off and the worst 1.4; formation energies were 0.5 eV off for Schottky and Frenkel pairs, nearly all in halides, and a like calculation of neutral oxygen vacancies was 0.8 eV off."}, "notes": ["Charges from +1 to −1 were calculated, in a supercell of 48 atoms whose images lie 9.7 Å apart. There, at one mean-value k-point, away from Γ, VASP relaxed 13 defect structures with PBEsol, and then, with r²SCAN, the best at each charge that the defect held. A relaxation stops, often at its first step in the second functional, once it is predicted to gain under 4 meV more in the first or 8 meV in the second, and that gain is counted. One that runs out of steps may have up to 50 meV left. The size correction (after Kumagai and Oba) uses a static permittivity of 10.3 to 10.9 by axis, from our DFT code's perturbation theory with r²SCAN. That functional gives this crystal a direct gap of only 0.43 eV, so the permittivity is a rough one, from a coarse k-mesh that avoids the points of high symmetry.", "Only the nearest neighbours are listed, so longer bonds may be left out.", "The remaining notes are on the crystal's structure and ground state.", "r²SCAN puts Cu's and Ag's filled d levels too high, so such a compound's gap is typically 0.6 to 1.1 eV too narrow, and can close."], "caution": "Some of these results are doubtful; see the notes after them.", "structure": {"cell": {"a": 13.153, "b": 3.971, "c": 5.63, "beta": 115.33}, "sites": [["Cu", "2a", 0, 0, 0], ["Zn", "2a", 0.3358, 0, 0.3422], ["Ga", "2a", 0.6635, 0, 0.6838], ["Se", "2a", 0.1636, 0, 0.4212], ["Se", "2a", 0.4996, 0, 0.763], ["Se", "2a", 0.8347, 0, 0.0857]], "relaxed_in": "r²SCAN", "starting_structure": "a calculated one from the Materials Project"}, "values": {"host_band_gap_eV": 1.19, "stable_charges": [1, 0], "transition_levels": [{"charges": "+1/0", "above_valence_band_eV": 1.18, "below_conduction_band_eV": 0.01, "kind": "shallow donor"}], "formation_energy_with_fermi_level_at_valence_band_top_eV": {"+1": -0.23, "0": 0.94}, "formation_energy_with_fermi_level_in_mid_gap_eV": 0.36, "growth_for_these_energies": {"favours_the_defect": "most", "chemical_potentials_from_elements_at_0_K_eV": {"Al": -1.28, "Zn": -0.81}, "in_equilibrium_with": ["the phases into which the crystal would decompose, in its place", "elemental Cu", "solid ZnSe from the Materials Project", "solid CuGaSe₂ from the Materials Project", "solid ZnAl₂Se₄ from the Materials Project", "solid ZnGa₂Se₄ from the Materials Project"]}}, "ground_state": {"method": "r²SCAN", "program": "our DFT code", "energy_above_hull_meV_per_atom": 15, "magnetic_order": "none"}, "notes_on_the_results": {"notes": ["Aligned by the mean electrostatic potential, HSE06's valence-band top lies 0.56 eV below r²SCAN's, and its conduction-band bottom 0.20 eV above r²SCAN's, whose gap is 0.43 eV with the supercell's settings. Unless it is said below, a deep level stays put while those edges move, so its depth changes by that edge's shift.", "The level (+1/0) is shallow: no deeper state of its electron was found by a search that began in PBEsol, and a hydrogen-like model with a calculated band mass of 0.12 free-electron masses binds it by roughly 0.014 eV.", "At a charge of +1, it has 4 Se at 2.39 to 2.44 Å, where Zn had 4 Se at 2.43 to 2.49 Å.", "These energies put the crystal 15 meV per atom above its competing phases of other formulas, which is within the functional's error, so it is taken as level with them, which narrows the chemical potentials' range or fixes them.", "With the Fermi level at the valence-band top, the formation energy is 3.04 eV at a charge of −1. By these runs that charge is never stable, and in a larger cell the defect may not keep it.", "With the Fermi level less than 0.23 eV above the valence-band top its energy is below zero, so it would form until it had pushed the Fermi level back."]}, "run_times": {"this_property": ["Our DFT code, r²SCAN single point (6 atoms, 64 k-points): 9 s on 4 vCPUs (AMD EPYC).", "Our DFT code, HSE06 single point with band energies (6 atoms, 135 k-points, bands at 3 k-points): 2.0 min on 16 vCPUs (AMD EPYC).", "Our DFT code, r²SCAN single point with band energies (6 atoms, 135 k-points, bands at 4 k-points): 13 s on 4 vCPUs (AMD EPYC).", "Our DFT code, r²SCAN DFPT permittivity and Born charges with their ground state (6 atoms, 72 k-points): 1.7 min on 16 vCPUs (AMD EPYC).", "Our DFT code, r²SCAN DFPT Γ-point phonons with their ground state (6 atoms, 72 k-points): 6.8 min on 16 vCPUs (AMD EPYC).", "pydefect, finite-size charge corrections, 15 runs: 2 to 4 s each on 4 vCPUs, summing to 34 s.", "Its runs, timed or not, include those on the perfect crystal, and any on an element, but not those behind its hull of competing phases."]}}